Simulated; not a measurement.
{"formula": "C9H12Cl2CuN4", "space_group": "P-1", "property": "electric field gradients and quadrupole couplings", "method": {"name": "r²SCAN+rVV10", "program": "dft", "known_error": "In our tests on 74 crystals, none a known magnet or with a U, 83 quadrupole couplings lay typically 10% from the measured ones, but small ones can be far off, and in four salts with nearly degenerate d orbitals Fe's Mössbauer splittings were mostly 1.6 to 3 times too large."}, "notes": ["The gradients are for atoms at rest. Vzz is the tensor's principal value of largest size. A coupling is the size of eQVzz/h, for the isotope's tabulated quadrupole moment Q (Stone, IAEA, INDC(NDS)-0833, 2021). A site's number counts its element's sites in the structure's order.", "The gradients are those of the magnetic state, whose order, uneven filling of the orbitals or slight distortion can give a site a gradient or an asymmetry that the structure's symmetry forbids. Where it makes a site's atoms differ, the largest is given. An NQR line leaves out the hyperfine field of that order, which would split it.", "Our tests had no ²H, and no ¹⁴N in a molecule. Where water or a CH₃, NH₃ or NH₄ group turns, a measured coupling is an average, and can be far smaller.", "The remaining notes are on the crystal's structure and ground state.", "r²SCAN binds monovalent Cu in halides too weakly against divalent Cu and the metal, by 0.3 to 0.5 eV for each Cu atom in our tests against measurement. So it makes the real CuCl, CuBr and CuI unstable, and halides with less Cu too stable.", "Without a U, the gap in r²SCAN+rVV10 of a compound with moments on an open d shell can be several times too narrow.", "r²SCAN+rVV10 can choose the wrong magnetic order, or give one to a crystal that really has none."], "caution": "Some of these results are doubtful; see the notes after them.", "structure": {"cell": {"a": 8.118, "b": 9.127, "c": 9.236, "alpha": 66.61, "beta": 64.41, "gamma": 78.57}, "sites": [["Cu", "2i", 0.1617, 0.3773, 0.1311], ["C", "2i", 0.0236, 0.951, 0.1985], ["C", "2i", 0.0592, 0.6789, 0.5187], ["C", "2i", 0.0918, 0.0709, 0.6197], ["C", "2i", 0.1997, 0.6244, 0.3949], ["C", "2i", 0.2431, 0.9845, 0.5463], ["C", "2i", 0.2687, 0.4868, 0.4909], ["C", "2i", 0.3054, 0.0633, 0.3676], ["C", "2i", 0.423, 0.3763, 0.4368], ["C", "2i", 0.4711, 0.0226, 0.2342], ["N", "2i", 0.0432, 0.584, 0.6765], ["N", "2i", 0.0672, 0.1944, 0.4867], ["N", "2i", 0.1689, 0.4656, 0.6578], ["N", "2i", 0.1962, 0.1912, 0.3314], ["H", "2i", -0.0143, 0.1499, 0.8333], ["H", "2i", -0.0211, 0.0604, 0.1177], ["H", "2i", 0.1673, 0.9623, 0.1678], ["H", "2i", 0.1992, 0.3914, 0.7614], ["H", "2i", 0.2467, 0.6729, 0.2572], ["H", "2i", 0.3011, 0.8776, 0.6155], ["H", "2i", 0.3742, 0.2606, 0.4665], ["H", "2i", 0.5117, 0.3546, 0.5052], ["H", "2i", 0.4484, 1.0706, 0.7049], ["H", "2i", 0.4378, 0.979, 0.1562], ["H", "2i", 0.5545, 0.1272, 0.1471], ["H", "2i", 0.4963, 0.5744, 0.7005], ["Cl", "2i", 0.1765, 0.6365, 0.9616], ["Cl", "2i", 0.3422, 0.2786, 0.9292]], "relaxed_in": "r²SCAN+rVV10", "starting_structure": "a measured one from the Crystallography Open Database"}, "values": {"sites": {"Cu": {"Vzz_1e21_V_per_m2": -8.76, "asymmetry": 0.06, "Vzz_axis": "at 87° to its shortest bond (to N)", "isotope": "63Cu", "quadrupole_coupling_size_MHz": 46.6, "highest_NQR_line_MHz": 23.3}, "C1": {"Vzz_1e21_V_per_m2": 1.33, "asymmetry": 0.43}, "C2": {"Vzz_1e21_V_per_m2": -1.73, "asymmetry": 0.75}, "C3": {"Vzz_1e21_V_per_m2": -3.03, "asymmetry": 0.08}, "C4": {"Vzz_1e21_V_per_m2": -1.09, "asymmetry": 0.42}, "C5": {"Vzz_1e21_V_per_m2": 1.17, "asymmetry": 0.46}, "C6": {"Vzz_1e21_V_per_m2": -2.58, "asymmetry": 0.4}, "C7": {"Vzz_1e21_V_per_m2": -2.55, "asymmetry": 0.9}, "C8": {"Vzz_1e21_V_per_m2": 1.35, "asymmetry": 0.55}, "C9": {"Vzz_1e21_V_per_m2": 1.22, "asymmetry": 0.2}, "N1": {"Vzz_1e21_V_per_m2": 7.6, "asymmetry": 0.15, "isotope": "14N", "quadrupole_coupling_size_MHz": 3.76, "highest_NQR_line_MHz": 2.96}, "N2": {"Vzz_1e21_V_per_m2": -7.66, "asymmetry": 0.52, "isotope": "14N", "quadrupole_coupling_size_MHz": 3.79, "highest_NQR_line_MHz": 3.34}, "N3": {"Vzz_1e21_V_per_m2": 6.72, "asymmetry": 0.98, "isotope": "14N", "quadrupole_coupling_size_MHz": 3.32, "highest_NQR_line_MHz": 3.3}, "N4": {"Vzz_1e21_V_per_m2": 8.68, "asymmetry": 0.09, "isotope": "14N", "quadrupole_coupling_size_MHz": 4.29, "highest_NQR_line_MHz": 3.31}, "H1": {"Vzz_1e21_V_per_m2": 2.69, "asymmetry": 0.03, "isotope": "2H", "quadrupole_coupling_size_MHz": 0.186, "highest_NQR_line_MHz": 0.141}, "H2": {"Vzz_1e21_V_per_m2": 2.76, "asymmetry": 0.05, "isotope": "2H", "quadrupole_coupling_size_MHz": 0.19, "highest_NQR_line_MHz": 0.145}, "H3": {"Vzz_1e21_V_per_m2": 2.79, "asymmetry": 0.04, "isotope": "2H", "quadrupole_coupling_size_MHz": 0.193, "highest_NQR_line_MHz": 0.147}, "H4": {"Vzz_1e21_V_per_m2": 2.86, "asymmetry": 0.2, "isotope": "2H", "quadrupole_coupling_size_MHz": 0.198, "highest_NQR_line_MHz": 0.158}, "H5": {"Vzz_1e21_V_per_m2": 2.96, "asymmetry": 0.09, "isotope": "2H", "quadrupole_coupling_size_MHz": 0.204, "highest_NQR_line_MHz": 0.158}, "H6": {"Vzz_1e21_V_per_m2": 2.94, "asymmetry": 0.08, "isotope": "2H", "quadrupole_coupling_size_MHz": 0.203, "highest_NQR_line_MHz": 0.156}, "H7": {"Vzz_1e21_V_per_m2": 2.8, "asymmetry": 0.04, "isotope": "2H", "quadrupole_coupling_size_MHz": 0.194, "highest_NQR_line_MHz": 0.147}, "H8": {"Vzz_1e21_V_per_m2": 2.75, "asymmetry": 0.04, "isotope": "2H", "quadrupole_coupling_size_MHz": 0.19, "highest_NQR_line_MHz": 0.144}, "H9": {"Vzz_1e21_V_per_m2": 2.85, "asymmetry": 0.04, "isotope": "2H", "quadrupole_coupling_size_MHz": 0.197, "highest_NQR_line_MHz": 0.15}, "H10": {"Vzz_1e21_V_per_m2": 2.82, "asymmetry": 0.05, "isotope": "2H", "quadrupole_coupling_size_MHz": 0.195, "highest_NQR_line_MHz": 0.148}, "H11": {"Vzz_1e21_V_per_m2": 2.72, "asymmetry": 0.04, "isotope": "2H", "quadrupole_coupling_size_MHz": 0.188, "highest_NQR_line_MHz": 0.143}, "H12": {"Vzz_1e21_V_per_m2": 2.71, "asymmetry": 0.04, "isotope": "2H", "quadrupole_coupling_size_MHz": 0.187, "highest_NQR_line_MHz": 0.142}, "Cl1": {"Vzz_1e21_V_per_m2": 13.6, "asymmetry": 0.31, "isotope": "35Cl", "quadrupole_coupling_size_MHz": 26.9, "highest_NQR_line_MHz": 13.7}, "Cl2": {"Vzz_1e21_V_per_m2": 13.0, "asymmetry": 0.33, "isotope": "35Cl", "quadrupole_coupling_size_MHz": 25.7, "highest_NQR_line_MHz": 13.1}}}, "ground_state": {"method": "r²SCAN+rVV10", "program": "dft", "energy_above_hull_meV_per_atom": 232, "magnetic_order": "ferromagnetic", "kind_of_order_is_decided_in_this_method": false}, "notes_on_the_results": {"notes": ["By Löwdin's projections, Cu's d orbitals hold 9.36 electrons, and dxy + dx²−y² − (dxz + dyz)/2 − dz² is −0.53, with z along the axis of Vzz. These counts move charge from anions to cations, so they compare only between sites with like neighbours, and to about 0.03 electron. A positive imbalance makes Vzz more positive, but uneven p orbitals, which aren't counted, often outweigh it.", "Where the asymmetry is near 1, Vzz's sign and axis say little.", "The remaining notes are on the crystal's structure and ground state.", "Its volume ends 7% smaller than in the measured structure from which it began. The calculation leaves out thermal and zero-point expansion.", "The magnetic order is undecided, since the lowest states are too close to rank with confidence.", "The gap depends on the order: in r²SCAN+rVV10 and on the same k-points, another state, with opposed spins and no net moment, has a gap that is 0.05 eV wider."]}, "run_times": {"this_property": ["r²SCAN+rVV10 single point with electric field gradients (56 atoms, 72 k-points, spin-polarised): 79 s on 16 vCPUs (AMD EPYC).", "r²SCAN+rVV10 single point (56 atoms, 72 k-points, spin-polarised): 66 s on 16 vCPUs (AMD EPYC).", "Together these used 39 vCPU-minutes."]}}